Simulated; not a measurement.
{"step": "MoO(NH3)Cl* → MoO(HCl)(NH2)*", "face": "β-Mo₂N(001)", "about": "Part of a network of reactions for the thermal atomic layer deposition of Mo2N on itself. The slab was cut from the crystal at rev-vdW-DF2's lattice (a = 4.244, c = 7.987 Å), and is 10.3 Å thick, with its lowest 67% of atoms held and Mo and N outermost. In rev-vdW-DF2 it had the lowest surface energy of 12 endings with the film's own formula, of 8 low-index faces that aren't polar, each in its smallest cell. In rev-vdW-DF2's tests of this slab with Cl, CO and an adatom, a finer k-mesh than the energies' moved an energy of adsorption by up to 0.03 eV (1.3%), a wider cell (where the site was the same) by 0.01 eV (0.4%), and more held layers by 0.01 eV (0.6%), where the percentages are of those energies' mean size. In rev-vdW-DF2 3.5% of the bulk crystal's phonon modes are imaginary, down to 125i cm⁻¹, so it may distort, though this slab didn't. By that functional's static energies this ending would take up more N wherever the film is stable, so a lone fragment here binds to a face that would probably be partly covered. Vibrations are taken on a rigid slab, so by the reduced mass the stretch of a bond to one of its N, other than H's, can be a quarter or more too low. The film is taken to be this form of the crystal, though it may grow in another, or be amorphous.", "method": "Plane-wave PAW DFT in our DFT code. rev-vdW-DF2 made the structures and vibrations, from starts that learned potentials proposed, and r²SCAN+rVV10, optB88-vdW and RPBE are single points on those structures. optB88-vdW is close kin to rev-vdW-DF2, so their agreement shows little, and RPBE has no dispersion, so it binds large fragments too weakly. A star marks what is adsorbed. Each fragment is alone in its cell on a clean face, where a film that grows is crowded and rough. Energies are electronic, with no zero-point energy unless they say so. The slab is Mo72N36, with its lowest 72 atoms held, in a cell of 1.08 nm² by 27.5 Å, with a dipole correction. Its k-mesh is 2×2 shifted for structures and 3×3 shifted for energies, which are extrapolated from a Gaussian smearing of 0.2 eV. Each energy had a search for lower electronic states. rev-vdW-DF2's also tested for a magnet, and the other methods have spin only where it found one. Wavenumbers are with the slab held still, so by the reduced mass the stretch of a bond to one of its atoms is too low, by up to about half where that atom is much the lighter. Reactants and products are each at their lowest found, and apart, from runs that aren't among those timed here. Atoms count as bonded within 1.22 times the sum of their covalent radii plus 0.1 Å, and hollows of different stacking aren't told apart.", "search": "The learned potential PET-MAD began 36 scans and 80 guesses with the bonds half made, and refined the lowest. Another learned potential climbed from 32 copies of the lowest tops. DFT tried 1 of the lowest paths, and a lower one may exist. Moves between sites and conformers are taken to be faster than the step. One calculator jumped between all these structures, which is the likely cause of any warning on its trajectory's energy.", "known_errors": ["Against 15 barriers of small molecules on Ru, Rh, Ir and NiAl, derived from measurements (three are those of functionals that match molecular beams, one of them RPBE), the mean absolute error was 0.41 eV (46% of the mean size) in rev-vdW-DF2, 0.50 (55%) in r²SCAN+rVV10, 0.35 (39%) in optB88-vdW and 0.16 (18%) in RPBE. On average rev-vdW-DF2 put the 7 from the gas 0.56 eV (77%) too low, the 5 splittings on the surface 0.29 eV (31%) too low and the 3 recombinations 0.28 eV (22%) too high. In rev-vdW-DF2, 29 differences between them of over 0.2 eV (0.87 on average) were 58% off, and 86% had the right sign. So rev-vdW-DF2 missed our pass mark (0.2 eV and 25%, with differences under 50% off and 85% right in sign). RPBE met it. Trends between faces are barely tested. No measured case had a halogen, a precursor or a large ligand, or was on Mo or a silicide.", "In all 26 whole reactions that were checked against tabulated enthalpies (of metal halides, carbonyls and RuO₄), all four methods put the way from the gaseous precursor to the film too far uphill, by a mean 1.6 to 1.9 eV a molecule (47% to 57% of the mean size). Their spread doesn't show this error, and how it's shared among the steps is unknown.", "A random 162 steps were searched again on PET-MAD alone, about three times as hard and from another seed. In rev-vdW-DF2 its top was over 0.1 eV lower (about 14% of a typical barrier) in 24, and that much higher in 11. Only 10 of the lower ones were converged saddles that lead to the products, and those were at most 0.5 eV lower.", "As a test of the program alone, VASP made r²SCAN+rVV10 single points on the same structures for 1099 steps of smaller fragments without spin. Its barriers differed from our DFT code's by a mean 0.004 eV (0.6% of their mean size), and by at most 0.03."], "outcome": "On the lowest proposed path DFT couldn't converge this step's saddle, so the barrier is only an estimate, which may be too high or too low. The top is no stationary point: DFT relaxed it with its reacting coordinates held where PET-MAD's path was highest, and with springs on any other bond within the adsorbate that was about to part. ", "reaction_energy_eV": {"rev-vdW-DF2": 2.12, "r²SCAN+rVV10": 2.3, "optB88-vdW": 2.11, "RPBE": 2.17, "range": "0.19 eV, 9% of their mean size (0.19 eV without RPBE)", "signs": "agree"}, "in_rev-vdW-DF2": {"apart": {"MoO(NH3)Cl*": "Mo to 4 Mo; Cl to 1 Mo; O to 1 Mo", "MoO(HCl)(NH2)*": "Mo to 4 Mo; N to 1 Mo; O to 1 Mo"}, "at_the_top": {"bonds_to_the_slab_Å": {"Mo1–Mo(s)": [2.37, 2.85, 2.9, 3.38], "Cl2–Mo(s)": [2.89], "O7–Mo(s)": [2.02]}, "own_bonds_Å": {"Mo1–Cl2": 2.86, "Mo1–N3": 2.04, "N3–H4": 1.02, "N3–H5": 1.02, "Cl2–H6": 1.33, "Mo1–O7": 1.82}, "bader_charge_e": -0.44, "bader_charges_e": {"Mo1": 1.08, "Cl2": -0.38, "N3": -1.18, "H4": 0.34, "H5": 0.35, "H6": 0.34, "O7": -0.98}, "work_function_eV": {"clean": 4.15, "with_it": 3.85}, "d_band_centre_of_the_bonded_atoms_when_clean_eV": -0.3, "largest_move_of_a_slab_atom_Å": 0.2, "wavenumbers_cm-1": "434i 50i 38 62 95 100 114 130 180 233 283 432 509 550 559 624 701 1474 2344 3368 3464"}}, "run_times": ["a search for a fragment's poses with the learned potential PET-MAD (115 atoms): 1,159 s on 16 vCPUs (AMD EPYC).", "a search for a step's saddles with the learned potential PET-MAD (115 atoms): 3,355 s on 16 vCPUs (Intel Xeon).", "rev-vdW-DF2 search for a saddle and its ends in our DFT code, with the learned potential PET-MAD choosing the steps (115 atoms): 1,614 s on 16 vCPUs (AMD EPYC).", "rev-vdW-DF2 relaxation of a slab in our DFT code (108 atoms): 56 s on 16 vCPUs (AMD EPYC).", "rev-vdW-DF2 single point on a slab in our DFT code, with a search for lower electronic states, 3 runs (108 to 115 atoms): 31 to 1,487 s each on 16 vCPUs (AMD EPYC, Intel Xeon).", "r²SCAN+rVV10 single point on a slab in our DFT code, with a search for lower electronic states, 2 runs (108 to 115 atoms): 227 to 382 s each on 16 vCPUs (AMD EPYC, Intel Xeon).", "optB88-vdW single point on a slab in our DFT code, with a search for lower electronic states, 2 runs (108 to 115 atoms): 95 to 128 s each on 16 vCPUs (Intel Xeon).", "RPBE single point on a slab in our DFT code, with a search for lower electronic states, 2 runs (108 to 115 atoms): 122 to 280 s each on 16 vCPUs (Intel Xeon).", "searches for saddles and their ends with a learned potential, and not DFT (115 atoms): 43 s on one shared H100.", "rev-vdW-DF2 force constants of an adsorbate by finite differences in our DFT code, 2 runs (115 atoms): 273 to 696 s each on 16 vCPUs (AMD EPYC, Intel Xeon)."]}